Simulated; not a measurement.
{"film": "amorphous In–Ga–Zn oxide (In:Ga:Zn = 4:1:1)", "defect": "an oxygen vacancy", "method": "Plane-wave PAW DFT in VASP 6.6.1, with the potentials In_d, Ga_d_GW, Zn, O and H, at 450 eV, in a periodic amorphous cell of about 72 metal atoms, made self-consistent at the one k-point (¼, ¼, ¼). Each run begins with a rough one in PBEsol, which in a charged cell gives a BRMIX warning, as it starts from neutral atoms. Every run is a single point at a structure that r²SCAN relaxed in our DFT code, in a cell that a learned potential had quenched. A defect's structure is a minimum from a search about one site. It needn't be the lowest there, nor its charge the stable one. The cell has one defect for about 100 O, and a uniform background cancels any charge. Its O are matched to the perfect film's by the least movement, which also names any vacant site, and a distance from the defect is from the nearest of that site and its H. r²SCAN and LAK are meta-GGAs, and HSE06 is a screened hybrid. A quadrupole coupling, as NMR sees it, is C_Q = eQV_zz/h, where V_zz is the largest principal value in size of the electric field gradient at the nucleus, with the atoms at rest and no spin. η is that tensor's asymmetry, from 0 to 1, and near 1 the sign of C_Q means little. Q is 2.85783 for ²H, −25.58 for ¹⁷O, 772 for ¹¹⁵In, 107 for ⁷¹Ga and 122 for ⁶⁷Zn, in mb (Pyykkö, Mol. Phys. 116, 1328, 2018), the last good to 8%. The cores are frozen, so their polarisation is left out. The atoms described are any H, any hydroxyl's O, the nearest metal to any H on metal and, where electrons are trapped, the nearby metal or pair of metals whose spheres gain most s electrons in r²SCAN. Beside an H, those must also match the metals that hold the electrons in our DFT code. If that leaves no O or no metal, the most changed one is added, which is that within 4 Å whose 1s level the defect moves most, up or down. In, Ga and Zn count as bonded to O within 2.65, 2.35 and 2.5 Å, and to H within 2.45, 2.2 and 2.25, and H to O within 1.3.", "film's_making": "The film is modelled by 7 cubic, periodic and stoichiometric cells of 174 atoms, with no surface and no hydrogen of their own. A learned potential cooled each from a melt, at 10 K/ps from 1,900 to 700 K, at no pressure. 1 more of this film's cells was dropped for beginning to crystallise. r²SCAN relaxed the cells to zero pressure, though a cube keeps a shear stress of about 1 GPa, and aged them: it put a vacancy (neutral, and +2) or a proton at each O, or a hydride beside each metal atom, relaxed, undid that and relaxed again, and kept any form that was over 0.04 eV lower with no O–O or metal–metal bond. A wider search can still find lower ones. A sputtered or ALD film isn't made so, and its structure may differ.", "known_errors": "Against PySCF's r²SCAN with all electrons in 11 small molecules, the gradients at In, Ga and Zn were on average 10 to 12% too small with the usual potentials, and 2 to 4% with semicore ones, which free the next s and p shells. With either they were about 4% too small at O, and 3% too large at H. In four cells of amorphous InGaZnO₄, semicore potentials raised In's by 10%, Ga's by 9% and Zn's by 4%. No value here is corrected for that. In five defects' cells with the usual potentials, a cutoff of 600 eV or four k-points moved an element's in r²SCAN by under 1% on average. No larger cell was tried, and no second code has repeated a film.", "lab_check": "Against seven measured couplings of Zn, Ga and O in crystalline oxides and hydroxides, r²SCAN's median miss was 20%, which misses our bar of 15%, LAK's 20% and HSE06's 18%. r²SCAN's were 20 to 26% too small at three Ga, 43% at the one Zn, and up to 17% too large at three O. With semicore potentials, which we tried afterwards, its median miss was 18%. We found none at In or H, or in a film.", "series": "Quadrupole couplings: oxygen vacancies in amorphous In–Ga–Zn oxide (In:Ga:Zn = 4:1:1)", "cell": {"name": "cell 4, site 98", "atoms_with_no_defect": "In48 Ga12 Zn12 O102", "side_Å": 13.05, "film's_density_g/cm³": 6.37}, "charge": "+2", "metals_about_the_vacant_site_in_the_perfect_film": "In3Zn", "atoms_within_4_Å_of_the_defect_or_described_below,_by_their_numbers_in_this_cell,_xyz_in_Å": "the vacant site: 0.00 0.00 0.00; O 98: -2.03 1.01 -0.05; In 37: -1.95 -0.79 -1.06; O 103: 0.90 0.86 2.04; In 17: -0.78 1.89 1.33; In 22: 1.49 1.51 -1.30; Zn 62: 1.27 -1.85 1.13; O 76: -1.94 -1.64 1.26; O 73: -0.58 -1.82 -2.17; O 157: 0.39 2.98 -0.04; O 116: 2.51 -0.22 -1.85; O 95: 1.37 -2.80 -0.47; Zn 61: 1.47 -1.82 -2.20; O 111: 3.05 -0.90 1.10; O 142: 2.84 1.80 0.26; Ga 54: 2.76 0.82 1.86; O 118: 0.30 1.84 -2.92; O 99: 0.58 -1.87 2.86; O 131: -1.89 0.87 2.99; Ga 53: -2.99 -0.41 2.17; O 134: -2.54 0.51 -2.81; In 3: 0.15 0.28 3.92", "nuclei": [{"nucleus": "¹⁷O of atom 103", "is": "the most changed O within 4 Å", "neighbours_(and_how_many_O_each_metal_has)": "Ga at 1.87 Å (5 O), In at 2.10 Å (6 O), In at 2.10 Å (5 O)", "from_the_defect_Å": 2.39, "in_the_perfect_film": "Ga at 1.85 Å (5 O), In at 2.07 Å (6 O), In at 2.17 Å (6 O)", "moved_from_there_Å": 0.47, "in_the_perfect_film_in_r²SCAN": {"C_Q_MHz": 5.1, "η": 0.68}, "C_Q_MHz": {"r²SCAN": 4.47, "LAK": 4.15, "HSE06": 4.73}, "η": {"r²SCAN": 0.88, "LAK": 0.93, "HSE06": 0.84}}, {"nucleus": "⁶⁷Zn of atom 62", "is": "the most changed metal within 4 Å", "neighbours": "O at 1.86, 1.86 and 2.01 Å; nearest metal In at 3.02 Å", "from_the_defect_Å": 2.51, "in_the_perfect_film": "O at 1.93, 1.93, 2.02 and 2.11 Å; nearest metal Ga at 3.08 Å", "moved_from_there_Å": 0.48, "in_the_perfect_film_in_r²SCAN": {"C_Q_MHz": -20.3, "η": 0.74}, "C_Q_MHz": {"r²SCAN": 48.5, "LAK": 49.3, "HSE06": 49.1}, "η": {"r²SCAN": 0.71, "LAK": 0.69, "HSE06": 0.76}}], "other_atoms_within_4_Å": {"columns": "the atom (and its neighbours), its distance from the defect in Å, C_Q in MHz in the perfect film in r²SCAN, the same here in r²SCAN, LAK and HSE06, and η here in r²SCAN", "rows": ["O 98 (In3) 2.26 1.81 4.42 4.08 4.70 0.37", "In 37 (5 O, was 6 O) 2.36 269 281 279 298 0.64", "In 17 (5 O, was 6 O) 2.44 108 -103 -102 -109 0.61", "In 22 (5 O) 2.48 146 452 448 476 0.38", "O 76 (In3Ga) 2.83 -3.12 -2.73 -2.62 -2.80 0.77", "O 73 (In2Zn) 2.89 4.52 5.72 5.32 5.98 0.42", "O 157 (In4) 3.01 1.17 0.80 0.74 0.82 0.81", "O 116 (In2Zn2) 3.13 1.98 2.63 2.48 2.74 0.79", "O 95 (In2Zn2) 3.15 2.17 2.97 2.84 3.02 0.99", "Zn 61 (4 O) 3.21 -15.5 -13.8 -14.0 -14.2 0.77", "O 111 (InGaZn2) 3.36 -2.02 2.12 2.01 2.15 0.47", "O 142 (In3Ga) 3.37 2.02 2.41 2.28 2.49 0.64", "Ga 54 (5 O) 3.43 13.6 -12.2 -12.3 -12.6 0.96", "O 118 (In3) 3.46 6.07 6.51 6.11 6.78 0.67", "O 99 (In3Zn) 3.47 1.50 -1.63 -1.48 -1.70 0.69", "O 131 (In2Ga2) 3.64 4.11 3.67 3.60 3.70 0.19", "Ga 53 (4 O) 3.72 -24.8 -19.4 -19.5 -20.4 0.76", "O 134 (In3Ga) 3.82 2.29 2.24 2.08 2.38 0.20", "In 3 (6 O) 3.93 219 182 179 190 0.84"]}, "run_times": ["r²SCAN ground state, with core levels and field gradients, in VASP, 2 runs (173 to 174 atoms): 521 to 749 s each on 16 vCPUs (AMD EPYC).", "LAK ground state, with core levels and field gradients, in VASP (173 atoms): 993 s on 16 vCPUs (AMD EPYC).", "HSE06 ground state, with core levels and field gradients, in VASP (173 atoms): 3,816 s on 16 vCPUs (AMD EPYC)."]}